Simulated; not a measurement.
{"formula": "Tb2Pd2Pb", "space_group": "P4/mbm", "property": "optical response and colour of a metal", "method": {"name": "r²SCAN", "program": "our DFT code", "known_error": "In our tests on 21 metals, its reflectance near 633 nm missed the measured one by 4 percentage points in the median, but by 19 to 28 in copper, TiN and AuAl₂, and in an earlier test by 38 in VN."}, "notes": ["The spectrum is that of independent particles, without local fields or spin–orbit coupling. The free electrons' damping isn't calculated, but taken as 0.1 eV. The transitions between bands are smeared by 0.1 eV, and their lifetimes, which would smooth peaks and dips, are left out.", "A reflectance is a flat surface's at normal incidence, and the colour is that of its mirror reflection in daylight. They and ε are means over polarisations. The film is free-standing and has that mean ε, and the sunlight is AM1.5G. The sphere is far smaller than the wavelength, and a value for a range is a mean over photon energy. The dip is the lowest clear local minimum from 390 to 750 nm, and its place is only rough.", "The 4f electrons of Tb are held in the core, so every transition from or to them is missing.", "The lowest plasmon is taken as the first energy at which ε₁ rises through zero with an ε₂ under 2, or under 5 if that zero is sharp. The strongest peak of energy loss can lie far higher. Over 8 eV ε₁ often grazes zero, so the plasmon can be many eV wide, and another zero could have counted. Its energy hasn't been tested against measurement.", "The remaining notes are on the crystal's structure and ground state.", "Tb is calculated as trivalent, with its 4f electrons held in the core, so their moment and levels are left out. Its PAW file is pslibrary's, regenerated with an added f projector that was set by agreement with VASP.", "The ground state's values with spin–orbit coupling are our DFT code's without it, plus the changes that VASP finds in r²SCAN, since our DFT code can't add it with our PAW files that hold 4f electrons in the core."], "values": {"unscreened_plasma_energy_of_free_electrons_eV": 4.27, "least_unscreened_plasma_energy_over_polarisations_eV": 3.61, "polarisation_of_plasmon_and_onset": "along c", "lowest_plasmon_eV": 11.23, "interband_onset_eV": null, "reflectance_percent": {"450 nm": 52, "550 nm": 48, "633 nm": 51, "650 nm": 51}, "permittivity_at_633_nm": {"ε1": 0.47, "ε2": 17}, "dip_in_reflectance": {"wavelength_nm": 550, "reflectance_percent": 48}, "interband_ε2": {"0.5 eV": 50, "0.75 eV": 48, "1 eV": 37, "1.25 eV": 22, "1.5 eV": 17, "2 eV": 17, "3 eV": 15, "5 eV": 6.5}, "colour_CIELAB": {"L*": 75, "a*": 3, "b*": -3, "C*": 4}, "sunlight_absorbed_by_an_opaque_piece_percent": 42, "daylight_through_a_10_nm_film_percent": 27, "width_of_hyperbolic_range_eV": 0.0, "absorption_of_a_small_sphere_in_water_um2_per_um3": {"400 to 700 nm": 15, "700 to 1350 nm": 6.3}, "mean_interband_ε2_from_800_to_2500_nm": 35}, "structure": {"cell": {"a": 7.827, "c": 3.659}, "sites": [["Tb", "4g", 0.1731, 0.6731, 0], ["Pd", "4h", 0.3751, 0.8751, 0.5], ["Pb", "2b", 0, 0, 0.5]], "relaxed_in": "r²SCAN", "starting_structure": "a measured one from the Crystallography Open Database"}, "ground_state": {"method": "r²SCAN", "program": "our DFT code", "energy_above_hull_meV_per_atom": 0, "magnetic_order_without_4f_moments": "none"}, "notes_on_the_results": {"notes": ["The free electrons' plasma energy is 4.27 eV (3.6 across c and 5.4 along c). The plasmon is given for light polarised along c, where the crystal conducts best. That polarisation's ε₁ first rises through zero at 1.79 eV, but with an ε₂ of 12 that is too damped to count as a plasmon. The lowest zero that is sharp, or has little loss, is the plasmon at 11.23 eV.", "For light polarised along c, the ε₂ of the transitions between bands is already over 1 at 0.3 eV, the lowest energy that is looked at, so no onset is given. A clear window, in which it stays under 1 just above the plasmon, is looked for only where the plasmon lies under 5 eV.", "At 633 nm, depending on the polarisation, it reflects 52% across c and 47% along c, a contrast of 5 points.", "The absorption of a small sphere of it in water has no strong, clear peak between 0.5 and 5 eV, but rises to 78 μm² per μm³ by 5 eV. The sphere's plasmon needs ε₁ near −3.5 and a small ε₂.", "From 0.54 eV to 0.82 eV, ε₁ is negative for one polarisation and positive for another, and that is the widest of several such stretches. But to count as hyperbolic it has to be larger in size than ε₂ in both, and no such range is 0.05 eV wide. Within that stretch it comes nearest at 0.66 eV, where ε is 4.6 + 54i across c and −58 + 57i along c."]}, "run_times": {"this_property": ["Our DFT code, r²SCAN single point with independent-particle optics (10 atoms, 256 k-points, 104 empty bands): 51 min on 4 vCPUs (AMD EPYC)."]}}